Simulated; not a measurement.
{"formula": "MnO", "space_group": "Fm-3m", "property": "the band gap in LAK, TASK, mTASK or HLE17, semilocal stand-ins for a hybrid", "method": {"name": "a meta-GGA made for gaps, starting from the crystal as relaxed in r²SCAN+U (U = 1.7 eV on Mn)", "program": "VASP 6.6.1", "settings": {"functional": "TASK"}, "run_in": "TASK", "in_general": "Each meta-GGA is self-consistent on the ground state's structure and magnetic order, without spin–orbit coupling. In our tests against measured gaps, mean errors for s–p semiconductors and wide-gap insulators were: TASK +0.1 and −0.5 eV, mTASK +0.4 and +0.5, LAK −0.2 and −2.4, HLE17 −0.3 and −1.7, and r²SCAN −0.6 and −2.5. All were low for oxides with empty d shells, and TASK averaged −0.7 in oxides and fluorides. VASP gives the levels, and our own scripts find the band edges. Any check in GPAW calls Libxc through a wrapper of our own for LAK and HLE17, and makes some of its PAW files afresh."}, "structure": {"cell": {"a": 4.442}, "sites": [["Mn", "4a", 0, 0, 0], ["O", "4b", 0.5, 0.5, 0.5]], "relaxed_in": "r²SCAN+U (U = 1.7 eV on Mn)", "starting_structure": "a measured one from the Crystallography Open Database"}, "values": {"band_gap_in_TASK_in_eV": 2.86, "excess_of_the_least_direct_gap_over_the_band_gap_in_TASK_in_eV": 0.54}, "notes_on_the_results": {"notes": ["Band gap in TASK, by VASP, on the structure and in the magnetic order that r²SCAN+U gave: 2.86 eV, indirect. The least direct gap is 3.40 eV. That is in the zone of the magnetic cell, which is twice as large as the crystal's primitive cell and folds its bands.", "Band gap in r²SCAN+U itself, by our DFT code in the ground state: 2.09 eV, indirect.", "Moments within atomic spheres in TASK: Mn 4.32 μB (r²SCAN+U has 4.25)."]}, "run_times": {"this_calculation": ["VASP, TASK ground state and band-edge search, including its r²SCAN start (4 atoms, 196 k-points, spin-polarised): 1.8 min on 16 vCPUs (AMD EPYC)."]}}